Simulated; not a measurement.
{"reaction": "[MnCl₂(H₂O)₄] + Cl⁻ ⇌ [MnCl₃(H₂O)₂]⁻ + 2 H₂O", "what": "Binding of Cl⁻, to give Mn(II) with 3 × chloride, at a net charge of −1", "ligand": {"name": "chloride", "as_a_neutral_molecule": "HCl", "SMILES_without_its_movable_protons,_and_with_its_donors_numbered": "[Cl-:1]"}, "about": "An equilibrium in water at 25 °C and infinite dilution, of the sort that decides what wet etches, cleans and polishes dissolve and keep in solution. A complex here has one central atom, and is given in its lowest form found, with whatever number of bound waters that has. Ions and ligands are crossed to fill series, so many of these species would really precipitate, polymerise or react further, or form too slowly to be seen, and none of that is considered.", "series": ["Binding of Cl⁻, to give M(II) with 3 × chloride, at a net charge of −1", "Binding of L, with a charge of −1, to give Mn(II) with 3 × L, at a net charge of −1", "Binding of Cl⁻, to give Mn(II) with n × chloride, at a net charge of +2 − n"], "method": {"solvent": "There are two models of the water, both inside a continuum. The fuller one gives each solute 12 explicit outer waters, beyond any that are bound to its centre. The other has no outer waters. The continuum has no hydrogen bonds, and hydrates small or highly charged ions too weakly, so without outer waters a reaction that neutralises charge is often too favourable by many powers of ten.", "structures": "The learned potential OrbMol-v2, with a cheap continuum and corrections from DFT, searched the number of bound waters, the donors, the protons' places, the shape and the conformation. The lowest forms were then relaxed in B3LYP-D4 by PySCF, in C-PCM water with SMD's radii, with def2-SVP on H to F, def2-TZVP on heavier atoms (less the main groups' f functions), and diffuse functions on N, chalcogens and halogens. They were ranked by their free energy in ωB97M-V, the main method, less 8 kJ/mol for each bound water, which is our estimate of its gain from outer waters. The lowest was given outer waters, as were any close second and any likely form with one or two more bound waters, which may last only among outer ones. The lowest of those was then taken, by that method and the potential's vibrations, or by DFT's own where those were in doubt. It's used in every method. The model with no outer waters uses the form from which that cluster was begun, which needn't be its own lowest. Except under its clusters, a species is described below as it is with no outer waters.", "outer_waters": "The learned potential searched about 250 arrangements of the outer waters on that form, and B3LYP-D4 relaxed the whole of the likeliest cluster in which the solute keeps its protons and ligands. Its vibrations are from one-sided differences of DFT's forces, less the potential's estimate of their anharmonic error. A solute X has the chemical potential of X(H₂O)₁₂, less that of (H₂O)₁₂ at a twelfth of the liquid's concentration. One minimum so stands for the liquid's many arrangements. Bound waters may come off as it relaxes, which leaves more than 12 outer ones, and those further ones are subtracted at water's own chemical potential. The solute's conformation isn't searched again among the waters, so it may keep an inner hydrogen bond that they would really open. A free ligand, or an ion with only water's ligands, usually has the mean of two or three independent searches. Any CCSD(T) value with outer waters is ωB97M-V's, plus what CCSD(T) changes in the reaction without them, in which each proton is for this counted as H₃O⁺ less H₂O. There is none if a species has another form among the waters.", "free_energies": "All methods share the terms for nuclear motion: a rigid rotor with B3LYP-D4's unscaled harmonic vibrations, from differences of its forces, with Grimme's free-rotor entropy for modes under about 100 cm⁻¹. Small imaginary wavenumbers, which waters' nearly free turns often give, count as real. The terms include the spin's multiplicity and the symmetry number, which for a complex and its clusters is that of its donors on the nearest ideal polyhedron, halved if it's chiral and its ligand isn't. A linear complex has the whole molecule's, if that is larger. Other forms, conformers and orbital degeneracy aren't counted. Solutes are at 1 mol/L, and water is the pure liquid.", "stand_ins": "So it searched again, with a closed-shell element standing in for the centre, for the forms and outer waters of [MnCl₃(H₂O)₂]⁻. DFT relaxed both results with the real element, and the second was taken if it was clearly lower or a new form.", "energies": "Final energies are single points by PySCF, in the def2-TZVPD basis with density fitting, in SMD's continuum of water at 25 °C, with SMD18's radii for Br and I and at least 2 Å for each metal. Elements past Kr have def2's scalar-relativistic core potentials, and there is no other relativity, no spin–orbit coupling and no counterpoise correction. The second continuum is C-PCM, with 1.2 times the van der Waals radii (1.32 Å for H, and at least 2.4 Å for metals) and no surface tensions. The values in a vacuum are on the same structures. There most ions with two or more negative charges don't bind their last electrons, which only the basis holds in. Open shells are unrestricted. Several fillings of the centre's open shell were tried where its levels lie close.", "water": "With outer waters, a water molecule's chemical potential is the step from (H₂O)₁₂ to (H₂O)₁₃, by the means of about 16 searches of each. Without them, it's that of one molecule in the continuum, at 55.34 mol/L.", "properties": "Charges, spins and Wiberg's bond orders are of ωB97M-V's orbitals in SMD, in intrinsic atomic orbitals that are built on the free atoms' Hartree–Fock orbitals. The frontier levels are that calculation's too, where the lowest empty one is often a diffuse state, and the dipole is about the centre of mass.", "tests": "Of 464 species that were searched again with twice the starts, 13 came out over 14 kJ/mol lower with outer waters, which is 2.5 powers of ten in a constant, and 13 as much higher. The largest fall was 25 kJ/mol. Of 925 searches of outer waters on ions that had several, 1 ended over 25 kJ/mol above their middle one, or the lower of two. Such a stray is left out, but wouldn't be noticed in a complex with a ligand, which nearly always has only one. In 189 reactions with no outer waters, ωB97M-V/def2-QZVPPD was 2.9 kJ/mol from the main method on average (4.2% of their free energies' mean size). In 189 reactions with no outer waters, ωB97M-V by Psi4 was 0.9 kJ/mol from the main method on average (1.3% of their free energies' mean size).", "runs": "The runs below include those on rival forms, whose warnings needn't apply to the forms that are used."}, "results": [{"model": "with 12 outer waters", "equation": "[MnCl₂(H₂O)₄] + Cl⁻ ⇌ [MnCl₃(H₂O)₂]⁻ + 2 H₂O", "known_error": "Against 553 binding constants that were measured, or follow from measured constants, ωB97M-V's values with 12 outer waters were 2.5 powers of ten off on average (50% of their mean size), with a mean error of +1.8. The other methods' average misses were: PBE0-D3(BJ) 3.3, r²SCAN-D4 2.9, CCSD(T) 2.5 (on 131). Between like-charged cases that differ only in the ion or the ligand, the 2741 changes were off by 67% of their measured mean size, and 92% of the 1754 of a power of ten or more had the right sign. Within one oxidation state, the 2708 changes were off by 67% of their measured mean size, and 92% of the 1736 of a power of ten or more had the right sign. The check of ωB97M-V, whose marks were 2 powers of ten, 50% and 85%, was missed. For the 270 with a ligand that we class, like this one, as binding by one donor, the mean error was +0.3, with a standard deviation of 1.9. For the 16 with this case's charges, the mean error was −0.1, with a standard deviation of 2.0. For the 22 with this ion, the mean error was +1.9, with a standard deviation of 3.3. For the 39 with this ligand, the mean error was −1.0, with a standard deviation of 2.0.", "scatter": "Independent searches of one solute's outer waters scatter by about 6 kJ/mol, which here is a standard deviation of about 1.5 in the value.", "log₁₀ K of binding": {"ωB97M-V": -3.8, "PBE0-D3(BJ)": -2.8, "r²SCAN-D4": -3.3}, "agreement": "The 3 methods agree in sign, and span 1.0, or 26% of ωB97M-V's value. They share the structures and the model of the water, whose errors aren't in that spread."}, {"model": "with no outer waters", "equation": "[MnCl₂(H₂O)₄] + Cl⁻ ⇌ [MnCl₃(H₂O)₂]⁻ + 2 H₂O", "known_error": "Against 553 binding constants that were measured, or follow from measured constants, ωB97M-V's values with no outer waters were 9.3 powers of ten off on average (185% of their mean size), with a mean error of +9.3. The other methods' average misses were: PBE0-D3(BJ) 10.0, r²SCAN-D4 10.1, LC-ωPBE-D3(BJ) 10.4, CCSD(T) 9.1 (on 188). Between like-charged cases that differ only in the ion or the ligand, the 2741 changes were off by 121% of their measured mean size, and 93% of the 1754 of a power of ten or more had the right sign. Within one oxidation state, the 2708 changes were off by 120% of their measured mean size, and 93% of the 1736 of a power of ten or more had the right sign. The check of ωB97M-V, whose marks were 2 powers of ten, 50% and 85%, was missed. For the 270 with a ligand that we class, like this one, as binding by one donor, the mean error was +6.9, with a standard deviation of 5.1. For the 16 with this case's charges, the mean error was +8.7, with a standard deviation of 4.2. For the 22 with this ion, the mean error was +7.7, with a standard deviation of 5.3. For the 39 with this ligand, the mean error was +8.3, with a standard deviation of 4.2.", "log₁₀ K of binding": {"ωB97M-V": 6.4, "PBE0-D3(BJ)": 7.7, "r²SCAN-D4": 7.2, "LC-ωPBE-D3(BJ)": 7.9}, "agreement": "The 4 methods agree in sign, and span 1.5, or 23% of ωB97M-V's value. They share the structures and the model of the water, whose errors aren't in that spread.", "in_another_continuum": {"ωB97M-V in C-PCM": 3.0}}], "free_energy's_parts_kJ_per_mol": {"ωB97M-V energy in a vacuum": -98.0, "ωB97M-V SMD solvation": 91.2, "B3LYP-D4 nuclear motion, with spin and symmetry": -29.9, "total with no outer waters": -36.7, "ωB97M-V change to the model with outer waters": 58.2, "total with 12 outer waters": 21.5}, "species": [{"species": "[MnCl₂(H₂O)₄]", "spin": "sextet", "spins_tried": ["sextet"], "ωB97M-V_⟨S²⟩": 8.752, "coordination_number": 6, "shape": "octahedral", "opposite_each_other": ["Cl and Cl", "H₂O and H₂O", "H₂O and H₂O"], "bonds_to_the_centre": [{"donor": "Cl", "B3LYP-D4_lengths_Å": [2.454, 2.468], "ωB97M-V_bond_orders": [0.27, 0.26]}, {"donor": "H₂O", "B3LYP-D4_lengths_Å": [2.267, 2.268, 2.275, 2.276], "ωB97M-V_bond_orders": [0.13, 0.13, 0.13, 0.13]}], "ωB97M-V_charges_e": {"Mn": 1.37, "Cl, on average": -0.82, "H₂O, on average": 0.07}, "ωB97M-V_spin_on_the_centre": 4.79, "most_positive_proton": {"on": "O", "ωB97M-V_charge_e": 0.427, "B3LYP-D4_bond_length_Å": 0.971}, "ωB97M-V_levels_eV": {"highest filled": -8.655, "lowest empty": 0.46}, "ωB97M-V_dipole_D": 4.9, "ωB97M-V_SMD_solvation_energy_kJ_per_mol": -133.6, "B3LYP-D4_zero_point_energy_kJ_per_mol": 254.6, "symmetry_number": 8, "searched": {"relaxations by the learned potential": 264, "constitutions ranked by DFT": 14, "forms that DFT began to relax": 10}, "other_forms": [{"form": "[MnCl₂(H₂O)₃]", "spin": "sextet", "shape": "trigonal bipyramidal", "donors": {"Cl": 2, "H₂O": 3}, "free_energy_above_it_with_no_outer_waters_kJ_per_mol": {"ωB97M-V": 1.2, "PBE0-D3(BJ)": -3.5, "r²SCAN-D4": -0.4, "LC-ωPBE-D3(BJ)": -4.3}}, {"form": "[MnCl₂(H₂O)₂]", "spin": "sextet", "shape": "tetrahedral", "donors": {"Cl": 2, "H₂O": 2}, "free_energy_above_it_with_no_outer_waters_kJ_per_mol": {"ωB97M-V": 5.5, "PBE0-D3(BJ)": -3.9, "r²SCAN-D4": 3.3, "LC-ωPBE-D3(BJ)": -5.9}}], "its_clusters_with_outer_waters": [{"hydrogen_bonds_given_to_the_outer_waters": 8, "hydrogen_bonds_taken_from_them": 9, "ωB97M-V_charge_on_them_e": 0.15, "B3LYP-D4_bonds_to_the_centre_Å": {"Cl": [2.576, 2.662], "H₂O": [2.181, 2.224, 2.233, 2.242]}, "ωB97M-V_chemical_potential_less_that_with_no_outer_waters_kJ_per_mol": -19.9}]}, {"species": "Cl⁻", "spin": "singlet", "ωB97M-V_most_negative_donor's_charge_e": -1.0, "ωB97M-V_levels_eV": {"highest filled": -8.9, "lowest empty": 2.17}, "ωB97M-V_dipole_D": 0.0, "ωB97M-V_SMD_solvation_energy_kJ_per_mol": -269.7, "B3LYP-D4_zero_point_energy_kJ_per_mol": 0.0, "symmetry_number": 1, "its_clusters_with_outer_waters": [{"hydrogen_bonds_given_to_the_outer_waters": 0, "hydrogen_bonds_taken_from_them": 4, "ωB97M-V_charge_on_them_e": -0.25, "ωB97M-V_chemical_potential_less_that_with_no_outer_waters_kJ_per_mol": -32.2}, {"hydrogen_bonds_given_to_the_outer_waters": 0, "hydrogen_bonds_taken_from_them": 4, "ωB97M-V_charge_on_them_e": -0.27, "ωB97M-V_chemical_potential_less_that_with_no_outer_waters_kJ_per_mol": -30.5}, {"hydrogen_bonds_given_to_the_outer_waters": 0, "hydrogen_bonds_taken_from_them": 4, "ωB97M-V_charge_on_them_e": -0.26, "ωB97M-V_chemical_potential_less_that_with_no_outer_waters_kJ_per_mol": -31.9}]}, {"species": "[MnCl₃(H₂O)₂]⁻", "spin": "sextet", "spins_tried": ["sextet"], "ωB97M-V_⟨S²⟩": 8.754, "coordination_number": 5, "shape": "trigonal bipyramidal", "opposite_each_other": ["H₂O and H₂O"], "bonds_to_the_centre": [{"donor": "Cl", "B3LYP-D4_lengths_Å": [2.396, 2.42, 2.421], "ωB97M-V_bond_orders": [0.32, 0.3, 0.3]}, {"donor": "H₂O", "B3LYP-D4_lengths_Å": [2.311, 2.311], "ωB97M-V_bond_orders": [0.12, 0.12]}], "ωB97M-V_charges_e": {"Mn": 1.31, "Cl, on average": -0.81, "H₂O, on average": 0.05}, "ωB97M-V_spin_on_the_centre": 4.76, "most_positive_proton": {"on": "O", "ωB97M-V_charge_e": 0.421, "B3LYP-D4_bond_length_Å": 0.972}, "ωB97M-V_levels_eV": {"highest filled": -9.056, "lowest empty": 0.592}, "ωB97M-V_dipole_D": 4.95, "ωB97M-V_SMD_solvation_energy_kJ_per_mol": -250.5, "B3LYP-D4_zero_point_energy_kJ_per_mol": 130.8, "symmetry_number": 6, "searched": {"relaxations by the learned potential": 704, "constitutions ranked by DFT": 21, "forms that DFT began to relax": 21}, "other_forms": [{"form": "[MnCl₃(H₂O)]⁻", "spin": "sextet", "shape": "tetrahedral", "donors": {"Cl": 3, "H₂O": 1}, "free_energy_above_it_with_no_outer_waters_kJ_per_mol": {"ωB97M-V": -3.2, "PBE0-D3(BJ)": -7.3, "r²SCAN-D4": -4.6, "LC-ωPBE-D3(BJ)": -8.8}}, {"form": "[MnCl₃(H₂O)₃]⁻", "spin": "sextet", "shape": "octahedral", "donors": {"Cl": 3, "H₂O": 3}, "free_energy_above_it_with_no_outer_waters_kJ_per_mol": {"ωB97M-V": 13.1, "PBE0-D3(BJ)": 18.0, "r²SCAN-D4": 14.8, "LC-ωPBE-D3(BJ)": 19.3}}], "B3LYP-D4_harmonic_wavenumbers_cm⁻¹": "37i 32 54 73 88 93 106 110 114 172 232 252 265 269 381 389 456 476 1570 1576 3739 3742 3817 3819", "B3LYP-D4_atoms_Å": "Mn 0.000 0.000 0.000; Cl -1.247 1.725 1.151; Cl 2.378 -0.358 0.281; Cl -1.192 -1.440 -1.499; O -0.334 -1.338 1.855; O 0.520 1.573 -1.611; H 0.521 -1.588 2.243; H 1.484 1.682 -1.661; H -0.783 -0.824 2.547; H 0.181 2.446 -1.349", "forms_compared_with_outer_waters": {"about": "Each is from its own search, and as DFT left it. Their free energies are by ωB97M-V and the learned potential's vibrations, and are unsure by about 10 kJ/mol. ", "forms": [{"form": "[MnCl₃(H₂O)₂]⁻", "spin": "sextet", "shape": "trigonal bipyramidal", "donors": {"Cl": 3, "H₂O": 2}, "free_energy_kJ_per_mol": 0}, {"form": "[MnCl₃(H₂O)₃]⁻", "spin": "sextet", "shape": "octahedral", "donors": {"Cl": 3, "H₂O": 3}, "free_energy_kJ_per_mol": 2}]}, "its_clusters_with_outer_waters": [{"hydrogen_bonds_given_to_the_outer_waters": 4, "hydrogen_bonds_taken_from_them": 9, "ωB97M-V_charge_on_them_e": -0.15, "B3LYP-D4_bonds_to_the_centre_Å": {"Cl": [2.453, 2.483, 2.486], "H₂O": [2.209, 2.216]}, "ωB97M-V_chemical_potential_less_that_with_no_outer_waters_kJ_per_mol": -11.3}], "the_first_cluster's_B3LYP-D4_atoms_Å": "Mn 0.000 0.000 0.000; Cl -1.859 1.646 -0.002; Cl 2.253 0.388 0.979; Cl -0.104 -2.242 -0.990; O -0.720 -0.745 1.950; O 0.626 0.852 -1.947; H 0.032 -1.150 2.444; H 1.585 0.705 -2.130; H -1.189 -0.180 2.620; H 0.472 1.823 -2.035; O 3.320 0.299 -2.057; H 3.891 1.037 -2.324; H 3.314 0.329 -1.080; O -2.351 -3.002 2.332; H -1.809 -2.192 2.201; H -2.760 -3.129 1.450; O -4.261 -0.942 3.114; H -4.369 -0.679 2.168; H -3.728 -1.760 3.045; O -1.349 2.982 2.915; H -1.482 2.697 1.990; H -0.419 2.716 3.120; O -3.180 -2.813 -0.348; H -3.588 -3.436 -0.969; H -2.266 -2.670 -0.679; O -4.353 -0.387 0.400; H -3.979 -1.235 0.068; H -3.638 0.264 0.257; O 1.190 2.069 3.564; H 0.973 1.309 4.154; H 1.546 1.646 2.758; O 0.265 -4.036 1.706; H -0.650 -3.889 2.028; H 0.260 -3.586 0.836; O 1.449 -1.991 3.135; H 2.053 -1.535 2.522; H 1.150 -2.807 2.661; O -0.078 3.516 -1.921; H -0.818 3.255 -1.338; H -0.504 3.834 -2.732; O -2.065 0.507 3.933; H -2.037 1.446 3.639; H -2.943 0.124 3.689; O 0.406 -0.150 5.088; H -0.521 -0.032 4.789; H 0.758 -0.863 4.519"}], "run_times": ["a search by a learned potential (OrbMol-v2, with a cheap continuum), with single points by B3LYP-D4 in C-PCM water in PySCF, 3 runs (3 to 15 atoms): 18 to 156 s each on 8 vCPUs (AMD EPYC, Intel Xeon).", "relaxation of the likeliest forms by B3LYP-D4 in C-PCM water, in PySCF, 6 runs (10 to 18 atoms): 317 to 560 s each on 8 vCPUs (AMD EPYC, Intel Xeon).", "a search by a learned potential (OrbMol-v2, with a cheap continuum), with single points and forces by B3LYP-D4 in C-PCM water in PySCF, 2 runs (13 to 18 atoms): 187 to 266 s each on 8 vCPUs (AMD EPYC).", "relaxation of the likeliest forms by B3LYP-D4 in C-PCM water, in PySCF (3 atoms): 17 s on 4 vCPUs (AMD EPYC).", "vibrations by B3LYP-D4 in C-PCM water, in PySCF, 3 runs (3 to 9 atoms): 5 to 204 s each on 4 vCPUs (AMD EPYC).", "def2-TZVPD single points in PySCF, in four functionals in SMD water, and in ωB97M-V also in C-PCM and a vacuum, 16 runs (1 to 18 atoms): 9 to 536 s each on 4 vCPUs (AMD EPYC, Intel Xeon).", "vibrations by B3LYP-D4 in C-PCM water, in PySCF, 4 runs (10 to 15 atoms): 129 to 280 s each on 16 vCPUs (AMD EPYC, Intel Xeon).", "a search of outer waters by a learned potential (OrbMol-v2, with a cheap continuum), 6 runs (37 to 51 atoms): 419 to 722 s each on 32 vCPUs (AMD EPYC, Intel Xeon).", "relaxation with outer waters by B3LYP-D4 in C-PCM water, in PySCF, 8 runs (37 to 51 atoms): 310 to 1,071 s each on 16 vCPUs (AMD EPYC, Intel Xeon).", "vibrations with outer waters by B3LYP-D4 in C-PCM water, in PySCF, 9 runs (37 to 51 atoms): 642 to 2,595 s each on 32 vCPUs (AMD EPYC, Intel Xeon).", "def2-TZVPD single points in PySCF, in three functionals in SMD water, 3 runs (46 to 51 atoms): 1,266 to 1,562 s each on 16 vCPUs (AMD EPYC).", "single point by B3LYP-D4 in C-PCM water, in PySCF (1 atoms): 11 s on 4 vCPUs (AMD EPYC).", "def2-TZVPD single points in PySCF, in three functionals in SMD water, 3 runs (37 atoms): 535 to 639 s each on 8 vCPUs (AMD EPYC, Intel Xeon).", "a search by a learned potential (OrbMol-v2, with a cheap continuum and a closed-shell stand-in for the centre), with single points by B3LYP-D4 in C-PCM water in PySCF (10 atoms): 91 s on 8 vCPUs (AMD EPYC).", "a search by a learned potential (OrbMol-v2, with a cheap continuum and a closed-shell stand-in for the centre), with single points and forces by B3LYP-D4 in C-PCM water in PySCF (13 atoms): 168 s on 8 vCPUs (AMD EPYC).", "a search of outer waters by a learned potential (OrbMol-v2, with a cheap continuum), with a closed-shell stand-in for the centre, 2 runs (46 to 49 atoms): 828 to 1,011 s each on 32 vCPUs (AMD EPYC)."]}